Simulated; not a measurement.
{"formula": "FeNi6Zn", "space_group": "P4/mmm", "property": "magnetic moments under pressure", "method": {"name": "r²SCAN, from cells of slightly less and more volume with the shape and atoms relaxed, at 0 K", "program": "dft", "known_error": "In our tests of r²SCAN on three strongly magnetic metals, the net moment's fall with pressure was within 12% of the measured one in two of them, but three times too small in YFe₂, and in 29 crystals whose d ln m/d ln V was 1 or more, another meta-GGA found no magnetic order in half, and typically differed by a factor of two in the rest."}, "notes": ["The remaining notes are on the crystal's structure and ground state.", "r²SCAN puts the magnetic metals Cr, Fe and Co too low in energy beside many of their compounds, so one that has been made can seem unstable, most of all where that element is among its competing phases.", "r²SCAN can give a metal moments that are too large, or that the real one lacks, and can choose the wrong order."], "structure": {"cell": {"a": 3.534, "c": 6.992}, "sites": [["Fe", "1a", 0, 0, 0], ["Ni", "1c", 0.5, 0.5, 0], ["Ni", "1d", 0.5, 0.5, 0.5], ["Ni", "4i", 0, 0.5, 0.2461], ["Zn", "1b", 0, 0, 0.5]], "relaxed_in": "r²SCAN", "starting_structure": "a calculated one from the Alexandria database"}, "values": {"log_moment_slope_with_log_volume": 0.58, "hydrostatic_bulk_modulus_GPa": 201}, "ground_state": {"method": "r²SCAN", "program": "dft", "energy_above_hull_meV_per_atom": 2, "magnetic_order": "ferromagnetic"}, "notes_on_the_results": {"notes": ["With 2% less and more volume (steps of 0.02 in ln V), and the shape and atoms relaxed, in the same magnetic order, the pressure changes by +4.22 and −3.83 GPa, which is a bulk modulus of 201 GPa. Each 1% of volume changes a by 0.34% and c by 0.33%.", "The integral of the spin density's size, which is 1.00 μB per atom, changes by −1.15% when squeezed and by +1.17% when stretched, so d ln m/d ln V is 0.58. The net moment changes by −0.057 and +0.060 μB per formula unit."]}, "run_times": {"this_property": ["r²SCAN relaxation in a fixed cell, 5 runs (8 atoms, 980 k-points, spin-polarised): from 10 s to 27 s (both of those: 3 steps) on 16 vCPUs, summing to 88 s."]}}